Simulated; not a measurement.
{"formula": "W2SeS3", "space_group": "P-6m2", "property": "Seebeck coefficient against doping and temperature", "of": {"carriers": "holes"}, "method": {"name": "Boltzmann equation at a constant relaxation time, on r²SCAN's bands with spin–orbit coupling and without rVV10", "program": "The DFT code and BoltzTraP2 26.3.1", "known_error": "In our tests on 18 doped crystals with gaps under 1 eV in r²SCAN, it missed 76 measured coefficients by 24 μV/K in the median, and nine in ten by under 100. Our checks add no k-points between the lines that a note describes, so a value can occasionally be off by several times what they show, above all where many bands cross near an edge, as in a supercell."}, "notes": ["Each mass is that of one parabolic band with as many holes and the same conductivity or Seebeck coefficient. Those are of the holes alone, and count the undoped crystal's own among them.", "While one sign of carrier conducts, the coefficient depends on how the relaxation time changes with energy, and not on its length. The second set of values has scattering in proportion to the density of states, which in doped crystals missed measurements by more, nearly always falling short, and sometimes had the wrong sign.", "Doping only moves the Fermi level in the static crystal's bands, which is crude at 10²¹ per cm³. Phonon drag and polarons are left out, and whether the crystal can be so doped or so heated isn't calculated.", "The remaining notes are on the crystal's structure and ground state.", "With spin–orbit coupling a gap in r²SCAN+rVV10 is usually too narrow, so it needn't be nearer the real one than the gap without."], "caution": "Some of these results are doubtful; see the notes after them.", "structure": {"cell": {"a": 3.2, "c": 25.322}, "sites": [["W", "1a", 0, 0, 0], ["W", "1b", 0, 0, 0.5], ["W", "2h", "1/3", "2/3", 0.2457], ["Se", "2h", "1/3", "2/3", 0.4328], ["S", "2g", 0, 0, 0.1844], ["S", "2g", 0, 0, 0.307], ["S", "2h", "1/3", "2/3", 0.0613]], "relaxed_in": "r²SCAN+rVV10", "starting_structure": "a calculated one from the Alexandria database"}, "values": {"net_doping_per_cm3": [1e+18, 1e+19, 1e+20, 1e+21], "seebeck_coefficient_microvolt_per_K": {"300 K": [422, 225, 73, 27], "600 K": [509, 314, 145, 59], "900 K": [238, 375, 202, 89]}, "seebeck_coefficient_with_scattering_by_density_of_states_microvolt_per_K": {"300 K": [407, 208, 21, null], "600 K": [461, 263, 75, 4], "900 K": [423, 307, 120, 18]}, "seebeck_coefficient_by_axis_microvolt_per_K": {"a": {"300 K": [422, 225, 69, 29], "600 K": [504, 309, 139, 58], "900 K": [238, 368, 195, 88]}, "c": {"300 K": [855, 638, null, null], "600 K": [null, null, null, null], "900 K": [null, null, null, null]}}, "conductivity_over_relaxation_time_1e18_per_ohm_m_s": {"300 K": [0.04, 0.4, 3.4, 22], "600 K": [0.036, 0.35, 3.2, 22], "900 K": [0.052, 0.32, 2.9, 21]}, "conductivity_over_relaxation_time_by_axis_1e18_per_ohm_m_s": {"a": {"300 K": [0.061, 0.6, 4.9, 29], "600 K": [0.053, 0.52, 4.5, 29], "900 K": [0.075, 0.45, 4.1, 28]}, "c": {"300 K": [0.00016, 0.002, null, null], "600 K": [null, null, null, null], "900 K": [null, null, null, null]}}, "undoped_seebeck_coefficient_microvolt_per_K": {"600 K": -224, "900 K": -176}, "undoped_seebeck_coefficient_with_scattering_by_density_of_states_microvolt_per_K": {"600 K": 459, "900 K": 311}, "undoped_seebeck_coefficient_by_axis_microvolt_per_K": {"a": {"600 K": -209, "900 K": -171}, "c": {"600 K": null, "900 K": null}}, "undoped_conductivity_over_relaxation_time_1e18_per_ohm_m_s": {"600 K": 0.0015, "900 K": 0.045}, "undoped_conductivity_over_relaxation_time_by_axis_1e18_per_ohm_m_s": {"a": {"600 K": 0.0022, "900 K": 0.063}, "c": {"600 K": null, "900 K": null}}, "undoped_carriers_of_each_sign_per_cm3": {"600 K": 1.8e+16, "900 K": 6e+17}, "fermi_level_below_the_valence_band_top_eV": {"300 K": [-0.07, -0.01, 0.12, 0.42], "600 K": [-0.19, -0.07, 0.09, 0.4], "900 K": [-0.32, -0.16, 0.05, 0.38]}, "conductivity_mass_in_electron_masses": {"300 K": [0.7, 0.71, 0.84, 1.3], "600 K": [0.79, 0.8, 0.89, 1.3], "900 K": [0.89, 0.9, 0.97, 1.3]}, "seebeck_mass_in_electron_masses": {"300 K": [0.58, 0.55, 0.54, null], "600 K": [0.57, 0.57, 0.62, 1.0], "900 K": [0.64, 0.65, 0.7, 1.1]}, "highest_power_factor_over_relaxation_time_1e10_W_per_m_K2_s": {"300 K": null, "600 K": null, "900 K": 17}, "doping_at_that_power_factor_per_cm3": {"300 K": null, "600 K": null, "900 K": 1e+21}, "seebeck_coefficient_at_that_power_factor_microvolt_per_K": {"300 K": null, "600 K": null, "900 K": 89}, "with_a_coefficient_of_at_least_100_microvolt_per_K": {"highest_power_factor_over_relaxation_time_1e10_W_per_m_K2_s": {"300 K": 2.2, "600 K": 7.6, "900 K": 16}, "doping_at_that_power_factor_per_cm3": {"300 K": 2e+19, "600 K": 3e+20, "900 K": 7e+20}, "seebeck_coefficient_at_that_power_factor_microvolt_per_K": {"300 K": 168, "600 K": 102, "900 K": 100}}, "gap_of_these_bands_eV": 0.88}, "ground_state": {"method": "r²SCAN+rVV10", "program": "dft", "energy_above_hull_meV_per_atom": 10, "magnetic_order": "none"}, "notes_on_the_results": {"notes": ["The undoped crystal's own electrons and holes change the coefficient by 10 μV/K or more up to 10¹⁸ per cm³ at 900 K, and the second set's often at heavier doping and lower temperature too. Those values hang on the gap, and on giving electrons and holes the same relaxation time. r²SCAN usually makes a gap too narrow. HSE06 gives these bands a gap of 1.14 eV.", "The bands have a gap of 0.88 eV, against a gap of 1.07 eV without spin–orbit coupling.", "The sums count the calculated bands' states within 1.2 eV of the band edges, with BoltzTraP2's limit on the Fermi function's argument (fd._FD_XMAX) set to 60. For the second set, our script finds the mean squared velocity at each energy in bins of 0.005 meV, on up to eight randomly shifted k-meshes.", "BoltzTraP2 interpolated the bands from 211 k-points that symmetry leaves distinct, and misses further points near the edges by about 1 meV. The crystal's lattice planes lie up to 25.3 Å apart, so each k-point near a band edge was put on a line of 16 across the zone, at right angles to those planes. As a check, the sums were repeated with lines of half as many, and with a Fourier series that is smoother from one line to the next, each time with other random shifts. That changes the given tables of Seebeck coefficients and conductivities by 5% or less, with a coefficient's size taken as at least 86 μV/K and at most 500. Any that it changes by over 5%, or doesn't give, is null, as is an axis's coefficient wherever its conductivity is. So is any mass or power factor that rests on one, or itself changes by over 10%, or whose best doping isn't settled.", "The undoped values hang on the gap, and the coefficient above all on the assumption that electrons and holes have the same relaxation time. At 600 and 900 K the two sets disagree even in its sign, so the bands alone don't settle it. At 600 K they hold only for a perfect crystal, since a real one's defects can outnumber so few carriers. At 300 K so few carriers cross the gap that they aren't given.", "The values without an axis are for grains of all orientations side by side. It can conduct under 5% as well along c as it does at best, so the coefficient there is of little use, and a few carriers of the other sign can set it.", "The highest power factor is sought among the dopings of 10¹⁷ to 10²¹ per cm³ that give the coefficient the carriers' own sign, and leave the Fermi level within 0.5 eV of the gap. At 900 K it is still rising at one of those limits. At 900 K its coefficient is under 100 μV/K in size, so the carriers' own conduction of heat would leave a poor thermoelectric.", "The remaining notes are on the crystal's structure and ground state.", "The crystal's relaxation began in space group P3m1 with 12 atoms in the primitive cell, and ended within 0.03 Å of the higher symmetry of space group P-6m2.", "At its size, the gap in r²SCAN+rVV10 is typically 20 to 40% too narrow, by our tests, and can be under half the real one."]}, "run_times": {"this_property": ["r²SCAN single point, 2 runs (12 atoms): 8 s (49 k-points) and 22 s (288 k-points) on 4 vCPUs (AMD EPYC).", "r²SCAN single point with band energies, 2 runs (12 atoms, 49 k-points): 9 s (bands at 6 k-points) and 18 s (bands at 53 k-points) on 4 vCPUs (AMD EPYC).", "r²SCAN+SOC single point with band energies, 4 runs (12 atoms, 49 k-points): from 12 s (bands at 7 k-points) to 2.5 min (bands at 154 k-points) on 16 vCPUs, summing to 3.7 min.", "BoltzTraP2, band interpolation and Boltzmann transport, 3 runs (12 atoms, 24 bands): from 27 s (119 irreducible k-points) to 1.9 min (211 irreducible k-points) on 4 vCPUs (AMD EPYC), summing to 3.6 min.", "Together these used 77 vCPU-minutes."]}}